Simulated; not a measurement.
{"film": "amorphous In–Ga–Zn oxide (In:Ga:Zn = 10:1:1)", "defect": "a proton", "series": "Protons in whole cells of amorphous In–Ga–Zn oxides, from film to film", "method": "Plane-wave PAW DFT in our DFT code, at the one k-point (¼, ¼, ¼) and at the film's own fixed lattice. r²SCAN found the structures, with the middle of a smooth cutoff at 330 eV in the searches and then at 540 eV. HSE06, DD-PBE0 and HISS are single points at those structures, at 510 eV. DD-PBE0 has 1/ε∞ = 0.25 of exact exchange, by the film's calculated ε∞, and HISS is a double range-separated hybrid. An even number of electrons was relaxed without spin, and then tested for a lower magnetic state in r²SCAN, but not in the hybrids. \"HSE06, relaxed\" has each structure converged again in HSE06. The search alone was at the k-point (½, ½, ½). A site is named by the metals about its O in the perfect film. The proton was relaxed from three starts on every O, and from more on the lower ones, with no anneal of the film. The hydride was relaxed in holes throughout the cell, and again about the lowest. A minimum or a hop wasn't kept if its atoms that move over 0.5 Å are 20 or more, and form a chain across the cell, and so join their own images. A glass can relax for good when it's disturbed. So at low or limiting minima the defect was undone and the film relaxed, and any gain of over 0.05 eV was added back there, and at each minimum that is nearer to that film than to the first. That test can miss a gain, so a low site may still owe some of its depth to one. It can also find a gain that a form hadn't taken, which puts that form too high. At −1, H was also searched throughout the cell as a hydroxyl beside two electrons that metals trap, mostly by drawing two metals together as the O between them made way. That search was at (¼, ¼, ¼), and passed over any form whose undoing left the glass itself lower. Each such form has its own correction for images. It had no hops, so how fast it arises is unknown. The table's energies are r²SCAN single points at 540 eV on the search's structures. An O's lowest minimum may also be one that the search for hops came upon, and the low sites were searched hardest. The cell's lowest were relaxed again at 540 eV. A linear fit of ours, of the hybrids' energies to interatomic distances, then picked any further minima of charge +1 that a hybrid might put under the lowest, and up to three of those were converged too. One was passed over if it lay in another relaxed film, or if its own or a neighbour's undoing showed a gain in r²SCAN, or by that fit one of over half its depth in a hybrid. No value is the fit's. A formation energy has the Fermi level at the same method's conduction edge, with the atoms at rest, counts O from ½O₂ and H from ½H₂, and has Kumagai and Oba's correction for a charge's images, as the mean over the cell's converged structures at that charge. The level is the Fermi level at which the lowest forms that were found at the two charges tie, wherever they lie in the cell. It's counted from that edge, so one in the gap is negative. Lengths, charges and harmonic wavenumbers are r²SCAN's. In, Ga and Zn count as bonded to O within 2.65, 2.35 and 2.5 Å, and to H within 2.45, 2.2 and 2.25. A bond to O is broken or made if it passes that by 0.15 Å on both sides.", "film's_making": "The film is modelled by 7 cubic, periodic and stoichiometric cells of 177 atoms, with no surface and no hydrogen of their own. A learned potential cooled each from a melt, at 30 K/ps from 1,900 to 700 K, at no pressure. Most compositions were cooled more slowly, but those like this one then tend to crystallise. 1 more of this film's cells was dropped for beginning to crystallise. r²SCAN relaxed the cells to zero pressure, though a cube keeps a shear stress of about 1 GPa, and aged them: it put a vacancy (neutral, and +2) or a proton at each O, or a hydride beside each metal atom, relaxed, undid that and relaxed again, and kept any form that was over 0.04 eV lower with no O–O or metal–metal bond. A wider search can still find lower ones. A sputtered or ALD film isn't made so, and its structure may differ.", "known_errors": "In six cells of different compositions, r²SCAN's search for the proton went on with more starts at every O and about 70% more hops, which lowered the lowest site in one, by 0.06 eV. An anneal by a learned potential, of 32 ps at up to 900 K, then led to a deeper site in two, by 0.12 and 0.18 eV (9 and 15% of the long-range barrier), or in all six, by up to 0.5, if changes that span the cell count. None of those cells was of lowered density. Some of a site's depth in a hybrid may be a gain of the film's that r²SCAN lacks. The remaining tests were of defects at single sites in such films. Forms in five compositions were relaxed again in cells eight times as large, in r²SCAN at the lower cutoff and with no new search. Some bare vacancies then gave their electrons to the band, and fell by 0.4 to 1.5 eV (30% of r²SCAN's gap or more), so the small cell can hold forms that a film wouldn't. They were all three neutral ones whose filled level lay within 0.3 eV of the conduction edge, three of 13 from there to 0.7, and seven of nine at +1 within 0.6, but none of 13 deeper forms. With electrons kept at the defect, 39 levels moved by 0.05 eV (root mean square; 4% of that gap), and 81 formation energies by 0.06, but 20 others, in which more than five atoms move over 0.5 Å, by 0.18 (15%). At the same structures, 16 r²SCAN levels differed in VASP by 0.04 eV, and 40 formation energies by 0.07 (root mean squares; 3 and 5% of the gap). From each method's conduction edge, 29 levels lay on average 0.57 eV higher in r²SCAN than in the RPA with G₀W₀'s edge, and 0.40 higher in HSE06 (19 and 14% of G₀W₀'s gap). DD-PBE0's and HISS's differed from the RPA's by 2 and 5% of it (root mean squares), though their gaps are 17% wider. Those tests were made before the hydroxyl was searched at −1. With about twice the starts its energy stayed within 0.05 eV at 17 of 24 sites, fell at six, by up to 0.3 eV (about 25% of r²SCAN's gap), and rose at one, by 0.4. A site then also starts from the whole cell's other minima, which lowered about one in eight, by a median of 0.3 eV and up to 1.2. Others may be missed by as much. In cells eight times as large, 20 forms with two electrons trapped beside one H were relaxed again too. Five of the nine whose filled level lay over r²SCAN's conduction edge or within 0.3 eV of it gave them to the band, but none of 11 deeper ones. With their electrons kept, their levels moved by 0.05 eV (root mean square; 3% of r²SCAN's gap). With the hydroxyl, 13 r²SCAN levels differed in VASP by 0.02 eV (2% of the gap), and 11 lay on average 0.57 eV over the RPA's, HSE06's 0.36 over, DD-PBE0's 0.04 under and HISS's 0.06 over (19, 12, 1 and 2% of G₀W₀'s gap). The correction for images puts its whole charge at the H, which by a model of two point charges lowers its level by about 0.02 eV.", "lab_check": "We found no measured thermodynamic level or formation energy of this defect in an amorphous film, so those and their trends with composition are unchecked. r²SCAN and HSE06 make H a shallow donor in crystalline ZnO, In₂O₃ and β-Ga₂O₃, as H or muonium is observed to be, while DD-PBE0 and HISS put its (+1/−1) level 0.3 eV under β-Ga₂O₃'s conduction edge. In dense amorphous InGaZnO₄ each method makes the lowest H⁺ stabler than the lowest H⁻ up to the conduction edge, in all eight cells, and in HSE06 no neutral atom was stable at any of 58 sites, as measured carriers and muons imply. A hydroxyl beside two trapped electrons, which was searched after that check, is stabler than the cell's lowest H⁺ at the edge in one of them in DD-PBE0 and HISS, and in none in r²SCAN or HSE06. With no bar set, H⁻'s filled level there (at the 50 or so sites where it stood out from the valence band) was on average 27% shallower in HSE06 than a measured state that grows with H but may be OH's, and 3 to 6% deeper in HISS and DD-PBE0. Five of hydrogen's harmonic wavenumbers in crystalline ZnO and In₂O₃ were 5.3% from measured ones in r²SCAN (root mean square, with the stretches' anharmonicity taken out), which just misses our bar of 5%. HSE06's gap of amorphous InGaZnO₄ is 21% under measured ones, and DD-PBE0's and HISS's are 8 to 9% over.", "cell": {"name": "cell 1", "atoms": "In60 Ga6 Zn6 O105", "side_Å": 13.34, "film's_density_g/cm³": 6.57, "defects_per_cm³": "4e+20"}, "table_in_r²SCAN": {"columns": "the O and its metals; and at its lowest minimum, H's distances to that O and to the next in Å, the furthest move of an atom of the film in Å, and the energy. Energies are in eV, over the table's lowest.", "rows": ["72 In3Zn 0.993 1.83 0.7 1.14", "73 In4 1.017 1.66 0.5 1.55", "74 In3 0.989 1.68 0.3 0.59", "75 In3 0.986 1.96 0.4 1.16", "76 In3Zn 0.972 2.25 0.4 1.52", "77 In3Zn 0.976 2.10 1.8 0.93", "79 In3Zn 0.974 1.87 1.3 1.66", "80 In4 1.018 1.52 0.9 1.87", "81 In3Zn 0.995 1.66 0.6 0.88", "82 In3Zn 0.975 2.04 0.9 1.64", "83 In3 1.030 1.53 0.6 1.11", "84 In2Ga 0.992 1.92 0.5 1.03", "85 In3 1.011 1.71 0.4 0.98", "86 In2Ga 1.018 1.64 0.5 1.21", "87 In3 1.045 1.49 1.1 0.88", "88 In2Ga 1.020 1.56 1.1 0.65", "89 In2Zn2 0.973 2.46 0.9 1.07", "90 In3 0.977 2.06 0.2 0.64", "91 In3Ga 1.007 1.58 0.8 1.13", "92 In3Ga 0.979 2.12 0.6 1.03", "93 In3Zn 1.017 1.56 0.7 1.02", "94 In3 1.000 1.76 1.4 1.04", "95 In2Zn 0.996 1.78 0.5 1.05", "96 In4 0.983 2.02 0.4 1.15", "97 In4 0.987 1.65 0.5 0.97", "98 In3Zn 0.972 2.23 0.3 0.81", "99 InGa2 1.003 1.81 0.5 1.07", "100 In4 0.978 2.29 0.4 1.68", "101 In4 0.972 2.15 0.4 1.69", "102 In4 1.070 1.43 0.9 0.88", "103 In2Ga 0.987 2.10 0.2 0.88", "104 In3Ga 1.023 1.65 0.7 1.72", "105 In3Ga 1.052 1.44 0.6 0.80", "106 In3 0.970 1.91 1.2 0.63", "107 In3Zn 0.973 2.49 1.4 0.88", "108 In4 1.038 1.49 0.3 1.00", "109 In3 1.011 1.61 0.5 0.87", "110 In4 0.996 1.82 0.7 1.51", "112 In3Zn 0.978 2.06 0.6 1.02", "113 In3Ga 0.982 1.89 0.5 1.68", "114 In4 1.005 1.72 0.7 0.97", "115 In3 0.981 2.20 0.3 1.11", "116 In3Zn 0.980 1.86 0.7 1.04", "117 In4 0.994 1.67 0.9 1.34", "118 In2Zn 0.982 2.13 0.2 0.70", "119 In4 0.969 2.41 0.4 1.27", "120 In4 1.012 1.50 0.5 1.25", "121 In2Ga 0.969 2.25 0.1 1.93", "122 In2Ga 0.992 1.85 0.4 0.82", "123 In2GaZn 0.972 2.38 0.4 1.10", "124 In3Zn 0.992 1.80 1.2 0.94", "125 In3Ga 1.007 1.71 0.5 2.24", "126 In4 1.016 1.56 0.8 1.14", "127 In3Ga 1.032 1.52 0.6 1.64", "128 In3 0.974 2.02 0.5 0.68", "129 In4 0.968 2.34 1.4 0.65", "130 In3 0.988 1.81 0.6 1.22", "131 In3 0.972 2.16 0.8 1.42", "132 In4 1.006 1.59 0.6 1.54", "133 In2Zn 0.983 1.81 1.0 0.00", "134 In3 1.023 1.54 0.7 1.10", "135 In3 0.988 1.85 0.5 0.99", "136 In3Ga 0.985 1.90 0.8 1.66", "137 In4 1.008 1.69 1.4 1.23", "138 In4 1.002 1.68 1.3 1.07", "139 In3 0.985 1.91 0.2 0.70", "140 In4 0.972 2.07 0.6 1.79", "141 In4 0.994 1.71 0.7 1.94", "142 In3 0.980 1.96 0.2 0.73", "143 In4 1.019 1.63 0.5 0.89", "144 In4 1.003 1.61 0.3 0.91", "145 In3 1.035 1.49 0.7 1.10", "146 In3 0.997 1.82 0.6 1.09", "147 In2GaZn 0.972 2.39 1.2 1.58", "148 In3 0.966 2.68 0.5 1.15", "149 In2GaZn 0.979 2.02 0.5 0.99", "150 In3Zn 0.983 2.03 0.5 1.21", "151 In4 1.018 1.53 0.3 1.29", "152 In2Zn 0.983 2.16 0.4 0.98", "153 In3Zn 0.984 1.87 1.2 0.72", "154 In4 1.003 1.77 0.6 1.35", "155 In2Ga 1.001 1.82 0.4 1.29", "156 In3 0.966 2.16 1.1 0.93", "157 In4 0.975 2.35 0.6 1.60", "158 In4 0.991 1.77 0.5 0.90", "159 In4 0.971 2.23 0.2 1.21", "160 In3Ga 0.971 2.42 0.5 2.01", "161 In3 0.988 1.91 0.4 1.05", "162 In4 0.984 1.89 0.4 1.34", "163 In2GaZn 1.028 1.60 0.4 1.05", "164 In4 1.047 1.45 1.1 0.65", "165 In3 0.969 2.65 0.4 0.56", "166 In3Ga 0.987 2.10 0.5 1.79", "167 In4 0.978 1.89 0.7 1.57", "168 In3Zn 0.977 2.28 1.0 0.99", "169 In4 0.987 1.83 1.4 1.03", "170 In4 1.025 1.58 0.6 1.44", "171 In3 0.974 2.41 0.7 0.40", "172 In3Zn 0.995 1.69 0.6 1.94", "173 In4 0.989 1.96 0.4 1.79", "174 In4 0.982 2.08 0.5 0.70", "175 In4 0.986 1.84 1.4 0.68", "176 In4 0.997 1.81 0.5 1.38"], "mean_eV": 1.15, "standard_deviation_eV": 0.39, "mean_by_metals_eV": {"In2Zn": "0.68 at 4 sites", "In3": "0.92 at 24 sites", "In2Ga": "1.12 at 7 sites", "In3Zn": "1.15 at 16 sites", "In2GaZn": "1.18 at 4 sites", "In4": "1.26 at 36 sites", "In3Ga": "1.57 at 10 sites"}}, "O_on_which_no_minimum_was_kept": {"In2Ga": 2}, "cell's_gap_eV": {"r²SCAN": 1.03, "HSE06": 2.08, "DD-PBE0": 2.76, "HISS": 2.98, "HSE06, relaxed": 2.15}, "lowest_at_charge_+1": [{"site": "O 133 (In2Zn)", "its_metals_in_the_perfect_film_(and_how_many_O_each_has)": "Zn at 1.87 Å (4 O), In at 2.05 Å (5 O), In at 2.32 Å (6 O)", "hydrogen_is": "a hydroxyl", "hydrogen": [{"nearest_O_Å": 0.982, "next_O_Å": 1.81, "between_those_O_Å": 2.78, "nearest_O's_metals": "Zn at 1.92 Å (5 O), In at 2.07 Å (5 O)", "Bader_charge_e": 0.63}], "H's_wavenumbers_cm⁻¹": [3364, 1072, 709], "film's_change": {"furthest_move": "O by 0.96 Å", "move_over_0.5_Å": "1 O", "bonds_broken": "1 In–O", "bonds_made": "1 Zn–O"}, "atoms_within_3.5_Å_xyz": "H 0.00 0.00 0.00; O -0.01 -0.77 0.61; O -0.25 1.37 -1.16; Zn 0.36 -2.49 -0.18; In 0.08 -0.52 2.67; In -2.33 1.67 -0.65; O -1.10 -2.35 -1.74; Ga 0.29 3.05 -0.58; O -3.16 0.08 0.40; In 0.21 1.13 -3.21; O 0.16 1.52 3.05", "formation_energy_eV": {"r²SCAN": -1.93, "HSE06": -1.88, "DD-PBE0": -1.58, "HISS": -1.6, "HSE06, relaxed": -1.85}}], "lowest_H⁻_at_charge_−1,_from_159_starts": [{"hydrogen_is": "H on metal", "hydrogen": [{"nearest_O_Å": 2.525, "its_metals": "Zn at 1.64 Å (4 O), In at 1.91 Å (5 O)", "Bader_charge_e": -0.44}], "H's_wavenumbers_cm⁻¹": [1698, 728, 512], "film's_change": {"furthest_move": "O by 0.32 Å"}, "atoms_within_3.5_Å_xyz": "H 0.00 0.00 0.00; Zn -0.23 1.62 -0.18; In 0.88 -1.63 -0.47; O -2.31 0.67 -0.77; O -0.68 -2.24 1.06; O 2.37 -1.03 0.95; O 1.54 2.27 0.44; O 1.94 -0.79 -2.06; O -0.15 2.05 -2.15; In -1.96 -1.10 2.24; O -0.53 -2.54 -2.11; O -1.40 3.01 0.51", "formation_energy_eV": {"r²SCAN": 1.02, "HSE06": 0.92, "DD-PBE0": 0.61, "HISS": 0.5, "HSE06, relaxed": 0.87}}, {"hydrogen_is": "H on metal", "hydrogen": [{"nearest_O_Å": 2.569, "its_metals": "Zn at 1.73 Å (4 O), In at 2.01 Å (5 O)", "Bader_charge_e": -0.44}], "H's_wavenumbers_cm⁻¹": [1315, 761, 596], "film's_change": {"furthest_move": "Zn by 0.33 Å"}, "atoms_within_3.5_Å_xyz": "H 0.00 0.00 0.00; Zn 0.22 1.31 -1.10; In -1.23 -1.19 1.05; O -1.73 0.43 -1.85; O -0.09 -2.56 -0.16; O 2.06 1.93 -0.64; In 1.47 -2.05 -1.56; O -0.56 -0.30 2.93; O -0.90 2.82 -0.57; O -2.70 0.50 1.25; O 2.85 -1.29 -0.13; O 1.98 1.28 2.20; In -2.78 1.81 -0.60", "formation_energy_eV": {"r²SCAN": 1.1, "HSE06": 1.05, "DD-PBE0": 0.75, "HISS": 0.73, "HSE06, relaxed": 1.01}}], "level_(+1/−1)_with_H⁻_alone_at_−1,_from_the_conduction_edge_eV": {"r²SCAN": 1.47, "HSE06": 1.4, "DD-PBE0": 1.09, "HISS": 1.05, "HSE06, relaxed": 1.36}, "methods_agree_on_its_sign": true, "lowest_hydroxyls_beside_two_trapped_electrons_at_charge_−1,_from_371_starts": [{"hydrogen_is": "a hydroxyl", "hydrogen": [{"nearest_O_Å": 0.969, "next_O_Å": 2.39, "between_those_O_Å": 2.83, "nearest_O's_metals": "In at 2.10 Å (6 O), In at 2.18 Å (6 O)", "Bader_charge_e": 0.59}], "trapped_electrons": {"of_the_highest_filled_level": "In with 3 O has 30% (and gains 0.90 e), Zn with 4 O has 13% (and gains 0.19 e)", "closest_of_those_metals": "In–Zn at 2.56 Å, against 4.99 in the perfect film"}, "H's_wavenumbers_cm⁻¹": [3699, 927, 490], "film's_change": {"furthest_move": "In by 3.78 Å", "move_over_0.5_Å": "2 In and 6 O", "bonds_broken": "6 In–O", "bonds_made": "6 In–O and 1 Ga–O"}, "atoms_within_3.5_Å_xyz": "H 0.00 0.00 0.00; O -0.33 -0.90 0.15; O 2.11 -0.19 -1.11; In 1.21 -2.07 -0.87; In -0.92 -1.17 2.15; O -1.15 2.06 -1.19; O 0.87 -0.06 3.06; In -3.03 1.15 -0.78; O 0.06 -2.17 -2.71", "formation_energy_eV": {"r²SCAN": 0.48, "HSE06": 0.36, "DD-PBE0": 0.05, "HISS": 0.15, "HSE06, relaxed": 0.3}, "notes": ["Here, in r²SCAN, the highest filled level lies over the conduction edge or within 0.3 eV of it, so in a larger cell the band may take its electrons.", "The film doesn't go back once this form is undone, but in r²SCAN stays 0.24 eV over where it began, which could hide a gain of its own."]}, {"hydrogen_is": "a hydroxyl", "hydrogen": [{"nearest_O_Å": 0.969, "next_O_Å": 2.45, "between_those_O_Å": 2.81, "nearest_O's_metals": "Zn at 1.99 Å (5 O), In at 2.25 Å (6 O), In at 2.43 Å (6 O)", "Bader_charge_e": 0.54}], "trapped_electrons": {"of_the_highest_filled_level": "In with 5 O has 18% (and gains 0.56 e), In with 4 O has 15% (and gains 0.52 e)", "closest_of_those_metals": "In–In at 2.99 Å, against 3.39 in the perfect film"}, "H's_wavenumbers_cm⁻¹": [3655, 873, 660], "film's_change": {"furthest_move": "O by 3.28 Å", "move_over_0.5_Å": "1 O", "bonds_broken": "3 In–O", "bonds_made": "3 In–O and 1 Zn–O"}, "atoms_within_3.5_Å_xyz": "H 0.00 0.00 0.00; O -0.72 -0.18 -0.63; Zn -0.81 1.52 -1.66; O 0.97 2.04 -0.96; O 1.97 -1.41 -0.50; In 2.51 0.30 0.73; In -2.25 -1.23 0.65; In 0.40 -1.97 -1.85; O -1.48 -0.24 2.45; O -1.18 -2.71 -0.52; In 0.61 -0.09 3.01", "formation_energy_eV": {"r²SCAN": 0.77, "HSE06": 0.6, "DD-PBE0": 0.31, "HISS": 0.37, "HSE06, relaxed": 0.55}, "notes": ["Here, in r²SCAN, the highest filled level lies over the conduction edge or within 0.3 eV of it, so in a larger cell the band may take its electrons.", "The film doesn't go back once this form is undone, but in r²SCAN stays 1.62 eV over where it began, which could hide a gain of its own."]}, {"hydrogen_is": "a hydroxyl", "hydrogen": [{"nearest_O_Å": 0.977, "next_O_Å": 2.06, "between_those_O_Å": 3.02, "nearest_O's_metals": "Zn at 2.02 Å (4 O), In at 2.23 Å (6 O), In at 2.53 Å (6 O)", "Bader_charge_e": 0.59}], "trapped_electrons": {"of_the_highest_filled_level": "Zn with 3 O has 19% (and gains 0.53 e), Zn with 4 O has 12% (and gains 0.22 e), In with 5 O has 9% (and gains 0.31 e)", "closest_of_those_metals": "Zn–In at 2.70 Å, against 3.16 in the perfect film"}, "H's_wavenumbers_cm⁻¹": [3516, 1007, 791], "film's_change": {"furthest_move": "O by 3.21 Å", "move_over_0.5_Å": "1 O and 1 Zn", "bonds_broken": "2 In–O and 1 Zn–O", "bonds_made": "1 In–O"}, "atoms_within_3.5_Å_xyz": "H 0.00 0.00 0.00; O -0.62 -0.31 -0.69; O 1.07 0.95 1.48; Zn -0.79 1.41 -1.74; O 1.08 1.89 -1.34; In -2.14 -1.48 0.45; O 2.05 -1.53 -0.68; In 2.72 0.19 0.39; O -1.42 -0.55 2.32; In 0.51 -2.12 -2.03; In 0.59 -0.37 3.00; O -1.06 -2.91 -0.77", "formation_energy_eV": {"r²SCAN": 0.89, "HSE06": 0.79, "DD-PBE0": 0.5, "HISS": 0.68, "HSE06, relaxed": 0.75}, "notes": ["Here, in r²SCAN, the highest filled level lies over the conduction edge or within 0.3 eV of it, so in a larger cell the band may take its electrons.", "The film doesn't go back once this form is undone, but in r²SCAN stays 1.95 eV over where it began, which could hide a gain of its own."]}], "that_level_with_the_lower_of_H⁻_and_a_hydroxyl_beside_two_trapped_electrons_eV": {"r²SCAN": 1.2, "HSE06": 1.12, "DD-PBE0": 0.82, "HISS": 0.88, "HSE06, relaxed": 1.08}, "methods_agree_on_that_one's_sign": true, "note_on_it": "In r²SCAN it rests on a shallow trap, whose electrons the band may take in a larger cell.", "notes": ["The defect was undone at 37 minima of charge +1, and the film gained under 0.05 eV at each."], "run_times": ["rough r²SCAN relaxations of a search, in our DFT code, 61 runs (177 to 178 atoms): 55 to 682 s each on 8 vCPUs (AMD EPYC, Intel Xeon).", "r²SCAN single points at the search's sites, with the search for lower states, in our DFT code, 5 runs (178 atoms): 54 to 123 s each on one H200.", "r²SCAN single points at the search's sites, with the search for lower states, in our DFT code (178 atoms): 12 s on one H100.", "rough r²SCAN relaxations of a search, in our DFT code, 21 runs (178 atoms): 15 to 66 s each on one H200.", "r²SCAN relaxation and single point, in our DFT code, 4 runs (177 to 178 atoms): 14 to 20 s each on one H200.", "single points in HSE06, DD-PBE0, HISS, with the search for lower states, in our DFT code, 15 runs (177 to 178 atoms): 40 to 61 s each on one H200.", "HSE06 relaxation and single point, in our DFT code, 4 runs (177 to 178 atoms): 21 to 33 s each on one H200.", "single points in r²SCAN, HSE06, DD-PBE0, HISS, with the search for lower states, in our DFT code (177 atoms): 138 s on one H200.", "single points in HSE06, with the search for lower states, in our DFT code (177 atoms): 45 s on one H200.", "the whole cell's rough r²SCAN force constants, by finite differences, in our DFT code, 12 runs (178 atoms): 153 to 204 s each on one H200.", "r²SCAN saddle search and single point, in our DFT code, 11 runs (178 atoms): 14 to 24 s each on one H200.", "HSE06 saddle search and single point, in our DFT code, 11 runs (178 atoms): 31 to 67 s each on one H200.", "the molecule H₂ in each method, in our DFT code (2 atoms): 65 s on one H200.", "r²SCAN saddle search and single point, in our DFT code, 5 runs (178 atoms): 276 to 718 s each on 8 vCPUs (AMD EPYC, Intel Xeon).", "single points in HSE06, DD-PBE0, HISS, with the search for lower states, in our DFT code, 8 runs (178 atoms): 43 to 67 s each on one H100.", "HSE06 saddle search and single point, in our DFT code, 5 runs (178 atoms): 34 to 51 s each on one H100.", "the whole cell's rough r²SCAN force constants, by finite differences, in our DFT code, 5 runs (178 atoms): 164 to 198 s each on one H100.", "r²SCAN force constants by finite differences, in our DFT code, 3 runs (178 atoms): 13 to 17 s each on one H200.", "rough r²SCAN relaxations of a search, in our DFT code, 98 runs (177 to 178 atoms): 124 to 3,739 s each on 4 vCPUs (AMD EPYC, Intel Xeon).", "r²SCAN relaxation and single point, in our DFT code, 6 runs (177 to 178 atoms): 244 to 449 s each on 8 vCPUs (AMD EPYC, Intel Xeon).", "HSE06 relaxation and single point, in our DFT code, 3 runs (178 atoms): 24 to 41 s each on one H100.", "r²SCAN force constants by finite differences, in our DFT code, 3 runs (178 atoms): 453 to 945 s each on 8 vCPUs (AMD EPYC, AMD EPYC 9755, Intel Xeon)."]}